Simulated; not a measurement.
{"formula": "Tm2S3", "space_group": "Ia-3", "property": "band gap", "method": {"name": "HSE06, without phonons or spin–orbit coupling", "program": "our DFT code", "known_error": "In our tests on six semiconductors with 4f electrons in the core, HSE06's gap was narrower than the measured one, mostly an edge of absorption, by 0.35 eV on average and by up to 0.6."}, "notes": ["Real 4f levels can lie within the gap, and absorb light below it.", "The remaining notes are on the crystal's structure and ground state.", "Tm is calculated as trivalent, with its 4f electrons held in the core, so their moment and levels are left out. Its PAW file is pslibrary's, regenerated with an added f projector that was set by agreement with VASP.", "Tm's empty 4f level may really lie below the conduction band, and narrow the gap."], "structure": {"cell": {"a": 12.488}, "sites": [["Tm", "8a", 0, 0, 0], ["Tm", "24d", 0.2981, 0, 0.25], ["S", "48e", 0.0892, 0.1434, 0.6335]], "relaxed_in": "r²SCAN", "starting_structure": "a measured one from the Crystallography Open Database"}, "values": {"band_gap_eV": 3.19, "gap_type": "direct", "valence_top_at": "Γ", "conduction_bottom_at": "Γ", "least_direct_gap_eV": 3.19}, "measured": ["Measured on Tm2S3 (cubic): band gap 2.43 eV."], "ground_state": {"method": "r²SCAN", "program": "our DFT code", "energy_above_hull_meV_per_atom": 0, "band_gap_eV": 2.64, "magnetic_order_without_4f_moments": "none"}, "run_times": {"this_property": ["Our DFT code, HSE06 single point with band energies (40 atoms, 3×3×3 k-mesh, bands at 3 k-points): 5.8 min on 32 vCPUs (AMD EPYC)."]}}